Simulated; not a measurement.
{"material": "amorphous Ti₀.₇Sc₀.₃O₁.₁₃N₀.₄₈ on GaN", "family": "amorphous insulators on GaN and silicon carbide", "design": {"channel": "GaN", "host": "Ti", "guest": "Sc", "share": 0.3, "nitrogen": 0.3}, "what": "band alignment of amorphous Ti₀.₇Sc₀.₃O₁.₁₃N₀.₄₈ on GaN(0001)", "method": "The line-up is the mean of 10 stacks in r²SCAN, and the insulator's edges are the median of 6 vibrating cells in dielectric-dependent PBE0. All were quenched with the learned potential PET-MAD. The channel's edges are HSE06's, with spin–orbit coupling. The code is our DFT code, but for the channel's lattice and spin–orbit shift and the permittivity, which are VASP's. The interfaces are abrupt, with no interlayer. A stack has a gap if r²SCAN gives it over 0.3 eV at its one k-point. The others are averaged in, and the barriers are unsound if they are the majority. The optical permittivity is from r²SCAN in VASP.", "check_against_measurements": {"summary": "Barriers for holes were compared with 18 photoemission values from three groups, mostly of simple oxides on GaN. A change of insulator within one group's values was 0.63 eV off, against 1.03 eV for predicting no change, but among the metal oxides alone it was hardly better than predicting no change. Barriers for electrons failed the same check (1.6 eV off, no better than no change), and oxynitrides, the interface's own dipole and the other properties are unchecked.", "properties": {"barrier for holes": {"bar": "missed, with an error in a change of 0.63 eV, where 0.5 was allowed and predicting no change gives 1.03", "least_change_taken_as_resolved": "0.65 eV"}}, "failed": {"barrier for electrons": "an error in a change of 1.63 eV, against a bar of 0.50 and 1.60 for predicting no change"}}, "known_limit": "Against 12 measured cases on GaN and SiC, ten of this method's conduction edges were within about 0.8 eV, as often high as low. MgO's was about 3 eV too low, and that of an oxide of Al and Ti 1.5 eV too high. So a change in the barrier for electrons between insulators was no better than predicting none.", "caveats": ["By our own rule, a cell is partly crystallised if its cations' strongest Bragg peak is over half a perfect crystal's. Glassy ones have 0.15 to 0.4 of it, and some lie between.", "The hybrid's gaps of these glasses can miss those of real films by about 2 eV either way. Silica's is 9.9 eV against a measured 8.9 (Afanas'ev and Stesmans, 2000), and MgO's barriers on GaN are 2.3 eV for holes and 0.1 for electrons, against a measured 1.2 and 2.8 (Supardan and colleagues, 2019)."], "against_photoemission": "This very pair wasn't compared. In the check's TiO₂ on GaN, the insulator's conduction edge over the channel's valence edge is 0.53 eV above one group's measured value, and the barrier for holes is 0.34 eV above one group's measured value. Nitrogen moves the valence edge, and this design may miss by another amount.", "percent_of_stacks_with_a_gap": 100.0, "channel_gap_ev": 3.154, "values": {"electron_barrier_ev": 0.097, "hole_barrier_ev": 0.064, "insulator_gap_ev": 3.315}, "standard_errors_of_sampling": {"electron_barrier_ev": 0.07, "hole_barrier_ev": 0.048, "insulator_gap_ev": 0.055}, "partly_crystallised_but_counted_with_the_rest": {"stacks": "0 of 10", "cells_of_the_glass": "0 of 6"}, "definitions": "The barrier for holes is the channel's valence edge less the insulator's, and that for electrons is the insulator's conduction edge less the channel's. By our own rule, the glass's valence edge passes over one filled level for every 20 anions, which in oxides usually puts it 0.2 to 0.7 eV under the highest, and with nitrogen can put it further. Its conduction edge passes over up to as many empty levels that are spread over fewer than ten atoms.", "run_times": ["r²SCAN and HSE06 on the channel's crystal in our DFT code (4 atoms): 11 s on 16 vCPUs (Intel Xeon).", "melt, quench and vibrations of the glass with PET-MAD, 6 runs (107 atoms): 2,523 to 2,847 s each on 4 vCPUs (AMD EPYC).", "r²SCAN relaxation of the glass in our DFT code, 6 runs (107 atoms): 175 to 436 s each on 16 vCPUs (AMD EPYC).", "levels of the glass in our DFT code, once with HSE06 and twice with dielectric-dependent PBE0, 6 runs (107 atoms): 275 to 639 s each on 16 vCPUs (AMD EPYC, Intel Xeon).", "melt and quench of the insulator on the channel with PET-MAD, 10 runs (288 atoms): 622 to 2,831 s each on 16 vCPUs (AMD EPYC, Intel Xeon).", "r²SCAN relaxation of the stack in our DFT code, 10 runs (378 atoms): 328 to 604 s each on 16 vCPUs (AMD EPYC)."]}